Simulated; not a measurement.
{"formula": "V4Rh5Pt4", "space_group": "I4/m", "property": "magnetic moments under pressure", "method": {"name": "r²SCAN, from cells of slightly less and more volume with the shape and atoms relaxed, at 0 K", "program": "dft", "known_error": "In our tests of r²SCAN on three strongly magnetic metals, the net moment's fall with pressure was within 12% of the measured one in two of them, but three times too small in YFe₂, and in 29 crystals whose d ln m/d ln V was 1 or more, another meta-GGA found no magnetic order in half, and typically differed by a factor of two in the rest."}, "notes": ["The values leave out spin–orbit coupling.", "The remaining notes are on the crystal's structure and ground state.", "r²SCAN can give a metal moments that are too large, or that the real one lacks, and can choose the wrong order."], "structure": {"cell": {"a": 9.737, "c": 3.838}, "sites": [["V", "8h", 0.1419, 0.2283, 0], ["Rh", "2a", 0, 0, 0], ["Rh", "8h", 0.3107, 0.4496, 0], ["Pt", "8h", 0.0889, 0.6228, 0]], "relaxed_in": "r²SCAN", "starting_structure": "a calculated one from the Alexandria database"}, "values": {"log_moment_slope_with_log_volume": 5.31, "hydrostatic_bulk_modulus_GPa": 252}, "ground_state": {"method": "r²SCAN", "program": "dft", "energy_above_hull_meV_per_atom": 41, "magnetic_order": "ferromagnetic"}, "notes_on_the_results": {"notes": ["With 2% less and more volume (steps of 0.02 in ln V), and the shape and atoms relaxed, in the same magnetic order, the pressure changes by +5.32 and −4.75 GPa, which is a bulk modulus of 252 GPa. Each 1% of volume changes a by 0.35% and c by 0.31%.", "The integral of the spin density's size, which is 0.36 μB per atom, changes by −9.65% when squeezed and by +11.61% when stretched, so d ln m/d ln V is 5.31. The net moment changes by −0.150 and +0.180 μB per formula unit."]}, "run_times": {"this_property": ["r²SCAN relaxation in a fixed cell, 5 runs (13 atoms, 648 k-points, spin-polarised): from 50 s (2 steps) to 1.8 min (4 steps) on 16 vCPUs (Intel Xeon), summing to 6.2 min."]}}